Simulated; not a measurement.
{"formula": "Pd6AuSn2", "space_group": "C2/m", "property": "orbital make-up of the electronic states", "method": {"name": "r²SCAN, with Löwdin's projections of the states", "program": "our DFT code", "known_error": "In our tests on 61 crystals, our DFT code and VASP agreed within 0.05 eV on a centre and 1 point on a share nine times in ten, but another choice of orbitals often changes a share by 10 to 60% of itself, and typically moves a centre by 0.1 eV, or by 0.3 for an early metal's d and 0.7 for a metal's p."}, "notes": ["Our DFT code projects the states on free atoms' orbitals, made orthogonal by Löwdin's method, and our own script averages over energy, so counts and shares are approximate.", "A shell's centre is the mean energy of the middle 80% of its filled states, over all its element's atoms, and its marks are the means around their 10% and 90% points. Its count includes its share of the bonds, so a formally empty shell has one too.", "Energies are from the Fermi level, and states are counted down to −12 eV, or −17 for Sn 5s and Sn 5p. A shell may have gaps between its marks, so its centre is a mean and needn't be a level. Weight in a distant band can pull a mark far out, and the centre too.", "Densities of states are of both spins, and are converged to about 5%, except beside narrow peaks and in dips. Those at the Fermi level are averaged over about 0.1 eV, so beside a steep edge they take in its tail.", "The rest of the states lies in shells that aren't named, such as most elements' outer s, or in no orbital, as between the atoms. Most metals' empty p shells aren't projected on, so their neighbours' counts and shares take in part of that weight.", "These states are calculated without spin–orbit coupling, which would split Au 5d and Sn 5p."], "structure": {"cell": {"a": 7.615, "b": 4.635, "c": 8.349, "beta": 94.33}, "sites": [["Pd", "4i", 0.0011, 0, 0.3292], ["Pd", "4i", 0.3305, 0, 0.5529], ["Pd", "4i", 0.3331, 0, 0.8922], ["Au", "2a", 0, 0, 0], ["Sn", "4i", 0.3383, 0, 0.2365]], "relaxed_in": "r²SCAN", "starting_structure": "a calculated one from the Alexandria database"}, "values": {"filled_shells": {"Pd 4d": {"electrons_per_atom": 9.4, "centre_eV": -2.8, "lower_mark_eV": -4.9, "upper_mark_eV": -1.2}, "Au 5d": {"electrons_per_atom": 9.7, "centre_eV": -4.54, "lower_mark_eV": -5.8, "upper_mark_eV": -2.0}, "Sn 5s": {"electrons_per_atom": 1.4, "centre_eV": -8.17, "lower_mark_eV": -9.5, "upper_mark_eV": -2.4}, "Sn 5p": {"electrons_per_atom": 2.6, "centre_eV": -4.01, "lower_mark_eV": -6.2, "upper_mark_eV": -0.7}}, "states_at_the_fermi_level_per_eV_per_atom": 0.35, "mean_states_per_eV_per_atom_in_ranges_from_the_fermi_level": {"−1.5 to 0 eV": 0.97, "−0.3 to 0 eV": 0.39, "0 to 0.3 eV": 0.32, "0 to 1.5 eV": 0.34}, "shares_at_the_fermi_level_percent": {"Pd 4d": 51, "Sn 5p": 25, "Sn 5s": 5, "Au 5d": 3, "the rest": 16}, "states_at_the_fermi_level_per_eV_per_atom_of_its_element": {"Pd 4d": 0.27, "Au 5d": 0.081, "Sn 5s": 0.071, "Sn 5p": 0.39}}, "ground_state": {"method": "r²SCAN", "program": "our DFT code", "energy_above_hull_meV_per_atom": 58, "magnetic_order": "none"}, "notes_on_the_results": {"notes": ["Within 1.5 eV of the Fermi level the density of states, per eV and atom and averaged over about 0.1 eV, is highest (2.42) at −1.45 eV. It stays above half of that from −1.93 to −1.12 eV, which reaches beyond those 1.5 eV. Within 1.5 eV of the Fermi level it is lowest (0.25) at the upper end of that range."]}, "run_times": {"this_property": ["Our DFT code, r²SCAN single point with density of states (9 atoms, 405 k-points, 2,312-point k-mesh for the density of states): 45 s on 16 vCPUs (Intel Xeon)."]}}